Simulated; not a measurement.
{"formula": "Pd5InSe", "space_group": "P4/mmm", "property": "pair of antisites", "of": {"defect": "In and Pd on each other's sites", "charge": 0}, "method": {"name": "r²SCAN supercell, relaxed in a fixed cell", "program": "dft", "known_error": "It wasn't checked against measurement; in our tests larger cells changed it by up to 0.52 eV, and may change it by more where the two atoms aren't neighbours or leave their sites."}, "notes": ["Two nearby atoms of unlike elements, from among In and Pd, were exchanged in a supercell of 56 atoms that repeats every 10.7 Å, and all atoms were relaxed in the fixed cell.", "An element's sites are numbered in the order in which the structure lists them."], "structure": {"cell": {"a": 4.048, "c": 7.064}, "sites": [["Pd", "1a", 0, 0, 0], ["Pd", "4i", 0, 0.5, 0.2788], ["In", "1c", 0.5, 0.5, 0], ["Se", "1b", 0, 0, 0.5]], "relaxed_in": "r²SCAN", "starting_structure": "a calculated one from the Materials Project"}, "values": {"energy_to_exchange_two_nearby_atoms_eV": 2.01}, "ground_state": {"method": "r²SCAN", "program": "dft", "energy_above_hull_meV_per_atom": 1, "magnetic_order": "none"}, "notes_on_the_results": {"notes": ["The cheapest pair is In–Pd2 (2.82 Å), whose exchange takes 2.01 eV.", "The mean distance to the atoms that were nearest to each site goes from 2.84 to 2.82 Å with Pd on In's site (11 Pd and 1 In, which end at 2.61 to 2.92 Å) and from 2.79 to 2.80 Å with In on Pd2's site (7 Pd, 1 In and 2 Se, which end at 2.61 to 3.01 Å).", "A learned potential (PET-OMat) gave DFT its first guesses, and found no other low minimum by pushing the atoms around this pair, leaving aside any in which it goes back. Also relaxed: In–Pd1 (2.86 Å), 0.16 eV higher. That comparison is only on the relaxation's coarser k-points."]}, "run_times": {"this_property": ["The learned potential PET-OMat, relaxations of a supercell with an antisite pair (56 atoms, 2 defect positions): 27 s on 16 vCPUs (AMD EPYC).", "r²SCAN relaxation in a fixed cell, 3 runs (56 atoms, 16 k-points): from 34 s (4 steps) to 49 s (5 steps) on 16 vCPUs (AMD EPYC), summing to 2.1 min.", "r²SCAN single point, 5 runs (56 atoms): from 49 s (16 k-points, spin-polarised) to 3.0 min (144 k-points) on 16 vCPUs (AMD EPYC), summing to 7.0 min.", "r²SCAN single point, 2 runs (7 atoms): 7 s (128 k-points) and 18 s (1,152 k-points) on 4 vCPUs (AMD EPYC).", "Together these used 2.6 vCPU-hours.", "Its runs, timed or not, include those on the perfect crystal."]}}